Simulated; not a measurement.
{"formula": "AuAsSe", "space_group": "Pca2_1", "property": "effective masses", "method": {"name": "r²SCAN+rVV10 without spin–orbit coupling or phonons, as the bare bands' conductivity masses, averaged over each edge's carriers at 300 K", "program": "The DFT code and BoltzTraP2 26.3.1", "known_error": "In our tests against HSE06 with spin–orbit coupling, r²SCAN's mean masses were 8% off for the electrons of 12 semiconductors and 13% off for the holes of nine, which were mostly too light."}, "notes": ["The layers lie in the bc plane.", "A carrier's mass is the harmonic mean over directions.", "The distance to the next band is the least at one k-point, among the states within 0.1 eV of the edge.", "Coordinates of k are in the reciprocal axes of the conventional cell.", "The remaining notes are on the crystal's structure and ground state.", "The crystal lies 16 meV per atom above another structure of this formula, one from our own calculations in space group Pbca."], "caution": "The crystal's structure or ground state is in some doubt; see the notes after the results.", "structure": {"cell": {"a": 8.079, "b": 5.978, "c": 5.791}, "sites": [["Au", "4a", 0.0025, 0.2413, 0], ["As", "4a", 0.1003, 0.1348, 0.3932], ["Se", "4a", 0.0964, 0.6386, 0.1003]], "relaxed_in": "r²SCAN+rVV10", "starting_structure": "a calculated one from the Open Quantum Materials Database"}, "values": {"electron_mass_mₑ": 0.33, "electron_masses_by_direction_mₑ": {"along c": 0.2, "along a": 0.39, "along b": 0.63}, "electron_mass_within_layers_mₑ": 0.3, "electron_density_of_states_mass_mₑ": 0.64, "effective_density_of_conduction_states_at_300_K_per_cm3": 1.3e+19, "conduction_bottom_at": "near k = (0, 0.5, 0.31)", "distance_to_the_next_conduction_band_eV": 0.23, "hole_mass_mₑ": 0.48, "hole_masses_by_direction_mₑ": {"along a": 0.34, "along c": 0.53, "along b": 0.7}, "hole_mass_within_layers_mₑ": 0.61, "hole_density_of_states_mass_mₑ": 1.6, "effective_density_of_valence_states_at_300_K_per_cm3": 5.1e+19, "valence_top_at": "near k = (0, 0, 0.3)", "distance_to_the_next_valence_band_eV": 0.33}, "ground_state": {"method": "r²SCAN+rVV10", "program": "dft", "energy_above_hull_meV_per_atom": 16, "magnetic_order": "none"}, "notes_on_the_results": {"notes": ["The remaining notes are on the crystal's structure and ground state.", "In r²SCAN+rVV10, a gap as narrow as this crystal's is often half the real one, or less."]}, "run_times": {"this_property": ["r²SCAN+rVV10 single point with band energies, 6 runs (12 atoms, 90 k-points): from 13 s (bands at 45 k-points) to 38 s (bands at 320 k-points) on 16 vCPUs (AMD EPYC), summing to 3.2 min.", "BoltzTraP2, band interpolation and Boltzmann transport (12 atoms, 5 bands, 789 irreducible k-points): 29 s on 4 vCPUs (AMD EPYC).", "Together these used 53 vCPU-minutes."]}}